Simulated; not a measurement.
{"formula": "MgTi2MnIr2Al2", "space_group": "P-4m2", "property": "Mössbauer parameters", "of": {"nucleus": "193Ir"}, "method": {"name": "r²SCAN", "program": "dft", "known_error": "These runs use the DFT code's usual PAW data, as the ground state did."}, "notes": ["The hyperfine field rests on the calculated magnetic order, leaves out its orbital and dipolar parts, which can be as large, and isn't given as a value. It has hardly been tested at this nucleus, and may be several times off.", "Spin–orbit coupling is left out, which can move the gradients at and beside Ir. In our tests it moved some heavy elements' by next to nothing, and Bi's in Bi₂Se₃ by over half.", "The gradients are those of the magnetic state, whose order, uneven filling of the orbitals or slight distortion can give a site a gradient or an asymmetry that the structure's symmetry forbids.", "The remaining notes are on the crystal's structure and ground state.", "r²SCAN can give a metal moments that are too large, or that the real one lacks, and can choose the wrong order."], "structure": {"cell": {"a": 4.379, "c": 6.158}, "sites": [["Mg", "1a", 0, 0, 0], ["Ti", "2g", 0, 0.5, 0.2554], ["Mn", "1c", 0.5, 0.5, 0.5], ["Ir", "1b", 0.5, 0.5, 0], ["Ir", "1d", 0, 0, 0.5], ["Al", "2g", 0, 0.5, 0.7439]], "relaxed_in": "r²SCAN", "starting_structure": "a calculated one from the Open Quantum Materials Database"}, "values": {"sites": {"Ir1": {"isomer_shift_mm_per_s": 0.92, "quadrupole_splitting_mm_per_s": 0.44, "Vzz_1e21_V_per_m2": 2.88, "asymmetry": 0, "Vzz_axis": "along c", "contact_hyperfine_field_T": null}, "Ir2": {"isomer_shift_mm_per_s": 1.09, "quadrupole_splitting_mm_per_s": -0.71, "Vzz_1e21_V_per_m2": -4.61, "asymmetry": 0, "Vzz_axis": "along c", "contact_hyperfine_field_T": null}}, "mean_isomer_shift_mm_per_s": 1.01}, "ground_state": {"method": "r²SCAN", "program": "dft", "energy_above_hull_meV_per_atom": 13, "magnetic_order": "antiferromagnetic"}, "notes_on_the_results": {"notes": ["The parameters are for atoms at rest. Velocities are for the γ ray of 73 keV. The splitting has the sign of eQVzz, for the ground level's tabulated quadrupole moment Q of +751 mb (Stone, IAEA, INDC(NDS)-0833, 2021). A site's number counts its element's sites in the structure's order.", "At Ir1 the calculation gives a contact hyperfine field of size 2.6 T.", "At Ir2 the calculation gives a contact hyperfine field of zero.", "By Löwdin's projections in the DFT code, Ir1's d orbitals hold 8.11 electrons, and dxy + dx²−y² − (dxz + dyz)/2 − dz² is +0.03, with z along the axis of Vzz; Ir2's d orbitals hold 8.08 electrons, and dxy + dx²−y² − (dxz + dyz)/2 − dz² is −0.03, with z along the axis of Vzz. These counts move charge from anions to cations, so they compare only between sites with like neighbours, and to about 0.03 electron. A positive imbalance makes Vzz more positive, but uneven p orbitals, which aren't counted, often outweigh it.", "The isomer shift is against Ir metal, from the density at the nucleus by a straight line that is fitted to the measured shifts of 7 sites. So few sites make the known error itself unsure, and five of them are complex ions, which we calculated in salts of our own choice."]}, "run_times": {"this_property": ["r²SCAN single point with electric field gradients (16 atoms, 864 k-points, spin-polarised): 3.1 min on 16 vCPUs (Intel Xeon).", "r²SCAN single point with electric field gradients on a coarser k-mesh as a check (16 atoms, 360 k-points, spin-polarised): 3.7 min on 4 vCPUs (Intel Xeon).", "r²SCAN single point (16 atoms, 360 k-points, spin-polarised): 33 s on 16 vCPUs (AMD EPYC).", "Together these used 73 vCPU-minutes."]}}